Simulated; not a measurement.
{"material": "amorphous Si₅₁K₂₈B₁₆Li₅ oxide", "nominal_atomic_percent": {"B": 6.6, "K": 11.55, "Li": 2.06, "O": 58.76, "Si": 21.03}, "how_its_cells_were_made": "The learned potential PET-MAD-S 1.6 cooled 6 melts of about 100 atoms (starting temperature 3800 to 4300 K) at 100 to 120 K/ps, with its pressure corrected to DFT's, to 45% of their starting temperature, and then to 300 K in a few ps. VASP, in r²SCAN+rVV10 without spin, then relaxed each glass's atoms and volume at 0 K. Springs kept the hot anions from pairing. So fast a quench leaves more disorder than a real glass has, and the composition may really crystallise or unmix.", "cell": "Number 1 of 6. One cell's values scatter about the glass's.", "atoms_in_the_cell": {"B": 7, "K": 11, "Li": 2, "O": 59, "Si": 21}, "structure": {"method": "A learned potential's quench, last relaxed in r²SCAN+rVV10 by our DFT code.", "cubic_cell_side_angstrom": 11.848, "positions_angstrom": {"B": [[9.67, 11.29, 4.22], [2.32, 9.38, 7.93], [3.37, 7.33, 8.04], [6.25, 4.5, 9.97], [10.17, 6.85, 8.38], [11.43, 5.55, 6.76], [1.95, 1.26, 9.8]], "K": [[8.25, 2.59, 6.35], [4.47, 1.89, 7.05], [7.02, 11.05, 5.73], [11.45, 1.42, 6.48], [9.78, 6.72, 0.6], [1.16, 7.68, 2.93], [2.34, 10.84, 3.79], [0.75, 7.46, 10.12], [6.69, 8.12, 8.96], [4.93, 1.75, 11.21], [8.3, 1.35, 2.62]], "Li": [[1.26, 0.0, 0.98], [8.58, 5.54, 9.1]], "O": [[7.74, 5.37, 5.8], [2.39, 5.06, 9.96], [2.27, 6.76, 7.47], [2.38, 2.54, 10.02], [8.02, 4.54, 1.08], [5.34, 6.37, 5.2], [2.42, 1.09, 1.97], [9.5, 4.33, 10.77], [1.01, 3.84, 0.06], [7.01, 5.5, 3.28], [4.91, 4.11, 9.64], [5.88, 3.76, 4.98], [1.57, 9.33, 6.82], [0.5, 10.26, 1.91], [9.38, 0.58, 4.79], [0.04, 5.75, 1.67], [6.11, 1.2, 4.33], [6.86, 3.51, 10.78], [10.0, 11.17, 2.83], [0.05, 3.8, 9.52], [8.94, 11.6, 7.87], [3.79, 3.36, 1.28], [11.43, 11.59, 8.76], [0.73, 4.8, 6.58], [9.99, 2.0, 9.74], [9.03, 6.92, 7.5], [10.41, 8.57, 2.89], [3.22, 4.37, 7.56], [4.23, 6.53, 8.75], [11.49, 8.44, 5.25], [8.67, 2.15, 0.15], [10.76, 9.57, 7.39], [3.46, 7.9, 3.95], [9.63, 4.13, 8.16], [9.03, 7.43, 4.87], [1.47, 0.43, 10.81], [10.14, 0.06, 11.51], [0.18, 10.17, 10.76], [11.38, 6.46, 7.77], [9.36, 10.03, 4.83], [1.9, 0.62, 8.62], [6.76, 1.32, 7.91], [2.62, 5.66, 1.05], [4.19, 5.37, 3.12], [0.22, 11.06, 5.43], [3.52, 8.67, 8.03], [6.23, 3.14, 2.47], [6.58, 10.55, 8.49], [3.85, 2.53, 3.71], [9.63, 9.94, 9.8], [2.82, 5.57, 5.2], [10.42, 5.41, 5.83], [1.93, 9.96, 9.09], [10.02, 6.97, 9.67], [10.09, 9.54, 0.61], [5.49, 5.28, 0.99], [7.84, 0.43, 10.19], [6.85, 5.58, 9.58], [1.64, 3.66, 2.58]], "Si": [[0.95, 11.18, 9.6], [9.06, 6.28, 6.01], [10.06, 8.61, 4.48], [6.45, 5.27, 4.81], [9.14, 1.12, 10.8], [5.49, 2.56, 3.88], [3.91, 6.46, 4.33], [10.47, 10.36, 11.13], [3.99, 4.97, 1.58], [2.25, 5.35, 6.65], [10.27, 3.58, 9.47], [8.26, 3.67, 11.58], [3.73, 4.99, 9.0], [10.13, 10.66, 8.4], [2.84, 2.54, 2.39], [7.39, 0.04, 8.6], [10.81, 9.96, 2.07], [6.65, 4.64, 1.97], [0.09, 9.72, 6.22], [1.21, 4.76, 1.41], [1.42, 3.81, 10.38]]}}, "density": {"method": "The volume that VASP's r²SCAN+rVV10 gave after the learned potential's quench.", "known_error": "It was 4% from the measured density (root mean square) in 45 oxide glasses and dense films.", "caution": "Some of these results are doubtful; see the notes after them.", "g_per_cm3": 2.05, "notes_on_the_results": {"caution": ["In this cell, 11% of the volume lies over 2.2 Å from any atom, where another cell of this glass has 2%. Such holes can put the density, the conductivity and the dielectric constants far under a dense film's."]}}, "thermal_conductivity": {"method": "Calculated by the harmonic theory of Allen and Feldman, in r²SCAN+rVV10 without spin, by our plane-wave PAW DFT code. That relaxed the cell's atoms again at its volume, to 0.003 eV/Å, and found its force constants by perturbation theory, at 500 eV and Γ. They were interpolated to 4×4×4 wavevectors, with the long-ranged forces of the Born charges. A mode's diffusivity sums its couplings to the others by the heat flux, and we gave that sum's delta function a Gaussian's standard deviation of 1.4 meV, which is four spacings of the lower half of the modes. The modes have Bose–Einstein statistics, and the structure is frozen at every temperature. Anharmonicity, the long free paths of sound waves, any electrons' heat and a film's interfaces are left out.", "known_error": "It usually reads low, and it failed its check on films. For about 55 bulk oxide glasses at room temperature, it gave a median 0.8 of the measured value, and 0.65 to 1.1 for eight in ten. About a quarter of those were measured as diffusivities, which we multiplied by our own heat capacities. For 19 oxide and nitride films the median was 0.8 too, but that range was 0.5 to 1.6, and it predicted the changes between one laboratory's films no better than assuming none. In–Zn and In–Ga–Zn oxides read 0.45 to 0.75, and no oxide of Hf or Zr could be checked. Other temperatures are nearly unchecked, and the cold values can be much lower still, as Si₃N₄'s was at 100 K.", "at_300_k_w_per_m_k": 0.486, "along_x_y_and_z_at_300_k_w_per_m_k": [0.53, 0.419, 0.509], "by_temperature_w_per_m_k": {"100 K": 0.282, "150 K": 0.36, "200 K": 0.415, "250 K": 0.455, "300 K": 0.486, "400 K": 0.53, "500 K": 0.558, "600 K": 0.577}}, "dielectric_response": {"method": "Perturbation theory in r²SCAN+rVV10 by our DFT code, on a shifted 2×2×2 mesh, with the ions' part from the harmonic modes at Γ. One soft mode can dominate that part in a cell.", "known_error": "These weren't themselves checked against measurements. In 356 oxide cells both constants were a median 2% above those of a method in VASP, whose static constant erred by about 25% against measured oxides. That one was 1.6 to 1.8 times too high for five of nine films with much La or Zr, and only 0.4 to 0.6 of the four highest measured constants, those of Nb₂O₅, SrTa₂O₆, LaLuO₃ and a bismuth borate.", "electronic_dielectric_constant": 2.07, "static_dielectric_constant": 5.86, "mean_born_charges_e": {"B": 2.0, "K": 1.16, "Li": 1.0, "O": -1.53, "Si": 2.94}}, "run_times": ["r²SCAN+rVV10 relaxation, perturbation theory with a field and Allen–Feldman sums in our DFT code (100 atoms): 1,039 s on 16 vCPUs (AMD EPYC)."]}